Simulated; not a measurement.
{"formula": "C9H6O7Sr", "space_group": "P-1", "property": "Bader charges", "method": {"name": "r²SCAN+rVV10, with Bader's analysis of the density", "program": "our DFT code", "known_error": "In our tests on over 100 crystals, our DFT code's and VASP's mean charges of an element differed by 0.01 e in the median, and by about 0.3 e at most, in perchlorates, where our DFT code's match a calculation with all the electrons."}, "notes": ["Sites are numbered by element in the order of the structure's list, and are given only where an element's atoms differ by 0.05 e or more.", "A Bader charge is not an oxidation state: in a salt it's usually smaller, and in an alloy it also counts how the atoms share the space.", "Our own script averages the atoms' charges, and gives any maximum of the density on a bond between two like atoms of a non-metal or metalloid to those atoms.", "The remaining notes are on the crystal's structure and ground state.", "The gap in r²SCAN+rVV10 is typically 20 to 30% too narrow, by our tests."], "values": {"mean_charges_e": {"Sr": 1.71, "H": 0.37, "C": 0.56, "O": -1.28}, "charges_of_unlike_sites_e": {"H1": 0.09, "H2": 0.09, "H3": 0.66, "H4": 0.66, "H5": 0.65, "H6": 0.09, "C1": 1.75, "C2": -0.01, "C3": -0.01, "C4": -0.01, "C5": 1.67, "C6": -0.02, "C7": -0.04, "C8": -0.01, "C9": 1.73, "O1": -1.27, "O2": -1.3, "O3": -1.29, "O4": -1.24, "O5": -1.28, "O6": -1.3, "O7": -1.3}, "mean_basin_volumes_Å3": {"Sr": 17.2, "H": 3.8, "C": 8.4, "O": 17.0}}, "structure": {"cell": {"a": 6.704, "b": 6.841, "c": 10.723, "alpha": 88.6, "beta": 83.07, "gamma": 73.5}, "sites": [["Sr", "2i", 0.2372, 0.2536, 0.0523], ["H", "2i", 0.2221, 0.1862, 0.6275], ["H", "2i", 0.2734, 0.6892, 0.6064], ["H", "2i", 0.3296, 0.8629, 0.8279], ["H", "2i", 0.4197, 0.2257, 0.3197], ["H", "2i", 0.4111, 0.6215, 0.8139], ["H", "2i", 0.469, 0.3239, 0.5826], ["C", "2i", 0.0137, 0.7858, 0.149], ["C", "2i", 0.0115, 0.7506, 0.5012], ["C", "2i", 0.0572, 0.2172, 0.6175], ["C", "2i", 0.0862, 0.7732, 0.2764], ["C", "2i", 0.1355, 0.245, 0.3836], ["C", "2i", 0.2237, 0.7121, 0.5134], ["C", "2i", 0.2993, 0.7349, 0.2891], ["C", "2i", 0.3667, 0.7039, 0.4077], ["C", "2i", 0.454, 0.742, 0.1773], ["O", "2i", 0.0762, 0.2692, 0.2787], ["O", "2i", 0.0984, 0.6377, 0.0739], ["O", "2i", 0.1327, 0.0639, 0.8776], ["O", "2i", 0.3319, 0.2147, 0.4029], ["O", "2i", 0.3744, 0.397, 0.8378], ["O", "2i", 0.408, 0.8898, 0.1035], ["O", "2i", 0.4572, 0.7479, 0.8084]], "relaxed_in": "r²SCAN+rVV10", "starting_structure": "a measured one from the Crystallography Open Database"}, "ground_state": {"method": "r²SCAN+rVV10", "program": "our DFT code", "energy_above_hull_meV_per_atom": 132, "magnetic_order": "none"}, "run_times": {"this_property": ["Our DFT code, r²SCAN+rVV10 single point with Bader charges (46 atoms, 90 k-points): 35 s on 16 vCPUs (AMD EPYC)."]}}